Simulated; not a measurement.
{"material": "Mo on AlAs(110)", "family": "semiconductors under one contact", "design": {"semiconductor": "AlAs", "face": "(110)", "contact": "Mo"}, "name": "Mo on AlAs(110)", "semiconductor": "AlAs", "semiconductor_face": "(110)", "contact": "Mo", "contact_structure": "bcc", "contact_space_group": "Im-3m", "spin": "none, so any magnetic order is left out", "terminating_element": null, "segregated_element": null, "method": "Periodic cells of alternating semiconductor and contact, each with two interfaces and its own orientation of the contact, which takes the strain. The learned potential PET-MAD chose each cell's endings and arrangement. Our DFT code then relaxed all but the semiconductor's middle in r²SCAN (PAW, 480 eV). A barrier joins r²SCAN's Fermi level to the bulk's HSE06 band edges through the electrostatic potential in that middle, with spin–orbit coupling in the valence edge. It and the interface energy are means of the cell's two interfaces. The interface energy is against the bulk semiconductor and the strained contact, whose strain energy is the learned potential's, at the chemical potentials given, which are in the middle of any range that is left free, and against the pure element for any added atoms. That with no reservoir has each cell at the potentials that favour it least, of those that the two crystals allow. A relaxation has settled once its forces are under 0.12 eV/Å and the next step promises under 0.03 eV, or once they are under 0.35 eV/Å and two steps have gained under 0.03 eV.", "check_against_measurements": {"summary": "The calculated electron barriers were compared with 84 published values, for cleanly laid metals and a few silicides on 16 semiconductors, and their difference between two semiconductors under one contact was 0.42 eV off (root mean square), or 0.38 eV without two partly finished cases. Diamond, SiC, GaN and ZnO were then set aside, as their barriers had been 0.6 to 1.2 eV off in separate checks of changing the contact, and on the other eleven it was 0.30 eV off, against 0.58 eV for predicting none, with barriers that were 0.16 eV too low on average, and nearly 0.4 eV on ZnS, ZnTe and CdTe. The difference between two contacts on one III–V crystal was worse than predicting none, and so was that between two nitrides or other such compounds on Si or Ge. On Ge, counting a later comparison, six of the seven contacts that were calculated under 0.35 eV measure 0.49 to 0.60. The ordered alloys, InAs, GaSb, AlSb, AlP, BP, BAs, BeTe, CdSe, the polar faces of CdS, compound contacts on any of these but Si and Ge, hole barriers, interface energies and the effect of changing the face are unchecked.", "properties": {"electron barrier": {"bar": "missed, with an error in a change of 0.42 eV, against a bar of 0.40 and 1.50 for predicting no change, once two partly finished cases are counted", "least_change_taken_as_resolved": "0.45 eV"}}, "failed": {"a barrier's change between two contacts on one III–V crystal": "an error in a change of 0.22 eV, against a bar of 0.40 and 0.17 for predicting no change", "a barrier's change between two nitrides or other such compounds on Si or Ge": "an error in a change of 0.36 eV, against a bar of 0.40 and 0.26 for predicting no change"}}, "notes": ["arsenic's chemical potential is against its layers as r²SCAN relaxed them, which lie much further apart than in grey arsenic", "every interface is clean and at 0 K; the search lets the outer 3 to 4 Å of each crystal mix, which for a reactive metal can take up most or all of the contact, as that may be only 11 Å thick", "the search is short and can miss the lowest arrangement, and the barriers have no image lowering or band bending", "the k-mesh is shifted to leave out the zone's centre, so states at a band's very edge aren't sampled; a negative barrier means that the Fermi level lies in the band, and its size is rough", "VASP supplied the band edges' small steps from the k-mesh to the true extrema, and the spin–orbit shift"], "electron_barrier_eV": 0.82, "hole_barrier_eV": 1.17, "hse06_band_gap_eV": 1.99, "interface_energy_J_per_m2": 1.4, "interface_energy_with_no_reservoir_J_per_m2": 1.51, "values_are": "means over the cells", "cells_without_a_result": 0, "barrier_standard_error_eV": 0.1, "barrier_standard_error_is": "from these cells' scatter", "chemical_potentials_against_the_elements_eV": {"Al": -0.63, "As": -0.63, "Mo": 0.0}, "cells": [{"contact_face": "(100)", "contact_strains_percent": [4.0, -1.9], "area_angstrom2": 91.1, "formula": "Al56As58Mo72", "electron_barrier_eV": 0.82, "hole_barrier_eV": 1.17, "interface_energy_J_per_m2": 1.21, "k_mesh": [4, 4, 1], "largest_force_eV_per_angstrom": 0.077, "relaxation_settled": true, "thickest_mixed_layer_angstrom": 0.0, "contact_atoms": 72, "contact_atoms_over_3.6_angstrom_from_the_semiconductors": 36, "structure_from_the_learned_potential": {"lattice_angstrom": [[8.028, 5.676, 0.0], [-8.028, 5.676, 0.0], [-2.919, -1.25, 40.714]], "species": ["Mo", "Mo", "Mo", "Mo", "Mo", "Mo", "Mo", "Mo", "Mo", "Mo", "Mo", "Mo", "Mo", "Mo", "Mo", "Mo", "Mo", "Mo", "Mo", "Mo", "Mo", "Mo", "Mo", "Mo", "Mo", "Mo", "Mo", "As", "As", "As", "Al", "Al", "Al", "As", "Al", "As", "Al", "Al", "Al", "Al", "As", "As", "As", "As", "As", "Al", "As", "As", "As", "Al", "Al", "Al", "Al", "Al", "Al", "Al", "As", "As", "As", "As", "Al", "As", "Al", "As", "Al", "As", "Al", "As", "Al", "As", "Al", "As", "Al", "As", "Al", "As", "Al", "As", "Al", "As", "Al", "As", "Al", "As", "Al", "As", "Al", "As", "Al", "As", "Al", "As", "Al", "As", "Al", "As", "Al", "As", "Al", "As", "Al", "As", "Al", "As", "Al", "As", "Al", "As", "Al", "As", "Al", "As", "Al", "As", "Al", "As", "As", "As", "As", "Al", "Al", "As", "Al", "Al", "Al", "Al", "Al", "Al", "As", "As", "As", "As", "As", "As", "Al", "Al", "Al", "As", "Al", "As", "As", "Mo", "Mo", "Mo", "Mo", "Mo", "Mo", "Mo", "Mo", "Mo", "Mo", "Mo", "Mo", "Mo", "Mo", "Mo", "Mo", "Mo", "Mo", "Mo", "Mo", "Mo", "Mo", "Mo", "Mo", "Mo", "Mo", "Mo", "Mo", "Mo", "Mo", "Mo", "Mo", "Mo", "Mo", "Mo", "Mo", "Mo", "Mo", "Mo", "Mo", "Mo", "Mo", "Mo", "Mo", "Mo"], "cartesian_positions_angstrom": [[1.451, 9.766, -19.023], [-3.016, 9.134, -19.019], [-2.122, 4.719, -19.015], [6.801, 5.976, -19.014], [2.334, 5.346, -19.009], [-0.334, 7.24, -19.008], [4.123, 7.874, -19.001], [0.552, 2.826, -18.995], [-4.798, 6.608, -18.989], [1.893, 7.554, -17.458], [-1.69, 2.524, -17.427], [2.788, 3.13, -17.426], [-2.573, 6.931, -17.428], [-0.768, 9.438, -17.419], [4.548, 5.669, -17.408], [-7.032, 6.302, -17.413], [-4.332, 4.391, -17.392], [0.098, 5.047, -17.387], [1.497, 9.709, -15.936], [6.746, 6.042, -15.925], [-3.005, 9.049, -15.922], [-2.107, 4.755, -15.898], [2.333, 5.36, -15.9], [-0.316, 7.304, -15.878], [4.093, 7.804, -15.872], [0.504, 2.791, -15.871], [-4.75, 6.66, -15.84], [-7.037, 6.18, -14.619], [2.729, 3.195, -14.536], [-1.792, 2.504, -14.448], [-4.303, 4.419, -14.442], [-0.773, 9.621, -14.425], [0.103, 5.107, -14.413], [1.891, 7.522, -14.359], [4.597, 5.465, -14.342], [-2.419, 7.022, -14.281], [2.166, 3.175, -12.026], [-1.94, 2.978, -11.986], [1.966, 8.378, -11.972], [-2.148, 8.324, -11.963], [0.055, 4.418, -12.016], [-0.107, 9.66, -12.012], [-4.09, 4.158, -11.993], [4.225, 4.489, -11.962], [-6.028, 7.124, -10.212], [-0.016, 11.331, -10.156], [6.087, 7.153, -10.047], [-2.072, 6.994, -9.95], [2.03, 7.052, -9.946], [-4.087, 5.64, -10.039], [0.008, 5.707, -9.96], [4.097, 5.749, -9.922], [2.007, 2.795, -8.077], [-2.001, 8.522, -8.014], [-1.988, 2.86, -8.008], [1.992, 8.532, -7.997], [0.002, 9.965, -8.078], [-4.028, 4.245, -8.023], [0.022, 4.24, -8.009], [4.015, 4.233, -8.011], [-4.014, 5.676, -6.021], [2.007, 7.095, -6.021], [0.0, 0.0, -6.021], [-2.007, 7.095, -6.021], [0.0, 5.676, -6.021], [-2.007, 1.419, -6.021], [4.014, 5.676, -6.021], [2.007, 1.419, -6.021], [-2.007, 8.514, -4.014], [-4.014, 4.257, -4.014], [2.007, 2.838, -4.014], [0.0, 9.934, -4.014], [2.007, 8.514, -4.014], [0.0, 4.257, -4.014], [-2.007, 2.838, -4.014], [4.014, 4.257, -4.014], [0.0, 0.0, -2.007], [-2.007, 7.095, -2.007], [4.014, 5.676, -2.007], [2.007, 1.419, -2.007], [-4.014, 5.676, -2.007], [2.007, 7.095, -2.007], [0.0, 5.676, -2.007], [-2.007, 1.419, -2.007], [2.007, 2.838, 0.0], [0.0, 9.934, 0.0], [-2.007, 2.838, 0.0], [4.014, 4.257, 0.0], [-2.007, 8.514, 0.0], [-4.014, 4.257, 0.0], [2.007, 8.514, 0.0], [0.0, 4.257, 0.0], [4.014, 5.676, 2.007], [2.007, 1.419, 2.007], [0.0, 5.676, 2.007], [-2.007, 1.419, 2.007], [0.0, 0.0, 2.007], [-2.007, 7.095, 2.007], [-4.014, 5.676, 2.007], [2.007, 7.095, 2.007], [-2.007, 2.838, 4.014], [4.014, 4.257, 4.014], [2.007, 8.514, 4.014], [0.0, 4.257, 4.014], [2.007, 2.838, 4.014], [0.0, 9.934, 4.014], [-2.007, 8.514, 4.014], [-4.014, 4.257, 4.014], [0.0, 5.676, 6.021], [-2.007, 1.419, 6.021], [-4.014, 5.676, 6.021], [2.007, 7.095, 6.021], [4.014, 5.676, 6.021], [2.007, 1.419, 6.021], [0.0, 0.0, 6.021], [-2.007, 7.095, 6.021], [-0.074, 4.162, 7.96], [4.029, 4.21, 7.968], [0.067, 9.977, 8.052], [-1.932, 8.593, 7.935], [2.002, 2.874, 7.97], [-4.031, 4.301, 8.164], [-2.092, 2.813, 8.032], [1.996, 8.475, 8.105], [-0.149, 5.49, 9.972], [3.964, 5.552, 9.979], [0.058, 11.49, 9.983], [-3.866, 6.0, 10.008], [-1.806, 7.324, 9.965], [5.938, 7.001, 9.988], [1.891, 6.831, 9.996], [-5.971, 7.251, 10.018], [-0.427, 4.178, 12.284], [3.887, 4.686, 12.356], [-1.434, 8.306, 12.338], [2.1, 2.267, 12.412], [1.225, 6.798, 12.417], [0.196, 11.02, 12.443], [5.726, 7.259, 12.44], [-3.31, 6.031, 12.529], [2.984, 9.018, 12.616], [-2.754, 3.824, 13.842], [-5.53, 5.629, 13.871], [1.678, 4.473, 13.876], [6.086, 4.967, 13.874], [-0.11, 1.915, 13.901], [-3.698, 8.198, 13.898], [-1.012, 6.212, 13.915], [0.71, 8.887, 13.926], [3.496, 6.871, 13.937], [2.093, 2.213, 15.387], [5.69, 7.234, 15.397], [2.991, 9.143, 15.411], [-1.485, 8.51, 15.409], [1.225, 6.605, 15.42], [-0.579, 4.098, 15.428], [-3.246, 5.972, 15.425], [0.303, 11.044, 15.434], [3.887, 4.721, 15.46], [-2.807, 3.776, 16.992], [-5.486, 5.671, 16.995], [6.114, 5.044, 17.004], [1.656, 4.41, 17.008], [-3.702, 8.192, 17.009], [0.764, 8.821, 17.02], [-0.13, 1.888, 17.017], [-1.026, 6.302, 17.012], [3.442, 6.935, 17.025], [2.994, 9.139, 18.551], [-3.258, 5.988, 18.551], [-1.467, 8.506, 18.546], [5.666, 7.253, 18.548], [-0.574, 4.094, 18.555], [1.206, 6.624, 18.555], [0.314, 11.036, 18.557], [2.098, 2.2, 18.54], [3.883, 4.727, 18.565], [3.434, 6.938, 20.168], [-2.808, 3.779, 20.169], [-1.027, 6.305, 20.149], [6.114, 5.042, 20.162], [-0.138, 1.891, 20.166], [1.653, 4.407, 20.164], [0.759, 8.831, 20.173], [-5.482, 5.673, 20.157], [-3.702, 8.201, 20.161]]}, "structure_relaxed_in_r2scan": {"lattice_angstrom": [[8.028, 5.676, 0.0], [-8.028, 5.676, 0.0], [-2.911, -1.265, 40.631]], "species": ["Mo", "Mo", "Mo", "Mo", "Mo", "Mo", "Mo", "Mo", "Mo", "Mo", "Mo", "Mo", "Mo", "Mo", "Mo", "Mo", "Mo", "Mo", "Mo", "Mo", "Mo", "Mo", "Mo", "Mo", "Mo", "Mo", "Mo", "As", "As", "As", "Al", "Al", "Al", "As", "Al", "As", "Al", "Al", "Al", "Al", "As", "As", "As", "As", "As", "Al", "As", "As", "As", "Al", "Al", "Al", "Al", "Al", "Al", "Al", "As", "As", "As", "As", "Al", "As", "Al", "As", "Al", "As", "Al", "As", "Al", "As", "Al", "As", "Al", "As", "Al", "As", "Al", "As", "Al", "As", "Al", "As", "Al", "As", "Al", "As", "Al", "As", "Al", "As", "Al", "As", "Al", "As", "Al", "As", "Al", "As", "Al", "As", "Al", "As", "Al", "As", "Al", "As", "Al", "As", "Al", "As", "Al", "As", "Al", "As", "Al", "As", "As", "As", "As", "Al", "Al", "As", "Al", "Al", "Al", "Al", "Al", "Al", "As", "As", "As", "As", "As", "As", "Al", "Al", "Al", "As", "Al", "As", "As", "Mo", "Mo", "Mo", "Mo", "Mo", "Mo", "Mo", "Mo", "Mo", "Mo", "Mo", "Mo", "Mo", "Mo", "Mo", "Mo", "Mo", "Mo", "Mo", "Mo", "Mo", "Mo", "Mo", "Mo", "Mo", "Mo", "Mo", "Mo", "Mo", "Mo", "Mo", "Mo", "Mo", "Mo", "Mo", "Mo", "Mo", "Mo", "Mo", "Mo", "Mo", "Mo", "Mo", "Mo", "Mo"], "cartesian_positions_angstrom": [[1.454, 9.774, -18.998], [-3.007, 9.141, -18.992], [-2.119, 4.724, -18.999], [6.8, 5.983, -18.989], [2.332, 5.357, -18.989], [-0.336, 7.246, -18.988], [4.125, 7.876, -18.988], [0.556, 2.834, -18.98], [-4.793, 6.612, -18.971], [1.9, 7.557, -17.419], [-1.692, 2.535, -17.403], [2.789, 3.137, -17.394], [-2.567, 6.935, -17.392], [-0.766, 9.444, -17.391], [4.556, 5.67, -17.384], [-7.024, 6.306, -17.372], [-4.326, 4.398, -17.382], [0.1, 5.047, -17.38], [1.492, 9.727, -15.965], [6.776, 6.064, -15.938], [-3.006, 9.061, -15.917], [-2.108, 4.745, -15.925], [2.334, 5.37, -15.924], [-0.324, 7.3, -15.887], [4.104, 7.833, -15.898], [0.508, 2.777, -15.892], [-4.764, 6.689, -15.866], [-6.982, 6.164, -14.49], [2.693, 3.212, -14.524], [-1.796, 2.479, -14.421], [-4.323, 4.458, -14.413], [-0.769, 9.639, -14.412], [0.105, 5.096, -14.383], [1.899, 7.525, -14.372], [4.631, 5.509, -14.322], [-2.402, 7.005, -14.263], [2.162, 3.164, -12.035], [-1.95, 2.973, -11.988], [1.95, 8.357, -11.991], [-2.168, 8.304, -11.975], [0.052, 4.412, -12.012], [-0.123, 9.645, -12.006], [-4.107, 4.156, -11.994], [4.224, 4.498, -11.979], [-6.033, 7.13, -10.203], [-0.022, 11.323, -10.166], [6.081, 7.148, -10.043], [-2.083, 6.992, -9.945], [2.026, 7.047, -9.949], [-4.097, 5.637, -10.039], [0.001, 5.707, -9.964], [4.09, 5.74, -9.926], [2.002, 2.8, -8.081], [-2.002, 8.521, -8.022], [-1.993, 2.858, -8.017], [1.989, 8.53, -8.007], [-0.0, 9.969, -8.076], [-4.033, 4.246, -8.019], [0.015, 4.244, -8.006], [4.014, 4.234, -8.004], [-4.014, 5.676, -6.021], [2.007, 7.095, -6.021], [0.0, 0.0, -6.021], [-2.007, 7.095, -6.021], [0.0, 5.676, -6.021], [-2.007, 1.419, -6.021], [4.014, 5.676, -6.021], [2.007, 1.419, -6.021], [-2.007, 8.514, -4.014], [-4.014, 4.257, -4.014], [2.007, 2.838, -4.014], [0.0, 9.934, -4.014], [2.007, 8.514, -4.014], [0.0, 4.257, -4.014], [-2.007, 2.838, -4.014], [4.014, 4.257, -4.014], [0.0, 0.0, -2.007], [-2.007, 7.095, -2.007], [4.014, 5.676, -2.007], [2.007, 1.419, -2.007], [-4.014, 5.676, -2.007], [2.007, 7.095, -2.007], [0.0, 5.676, -2.007], [-2.007, 1.419, -2.007], [2.007, 2.838, 0.0], [0.0, 9.934, 0.0], [-2.007, 2.838, 0.0], [4.014, 4.257, 0.0], [-2.007, 8.514, 0.0], [-4.014, 4.257, 0.0], [2.007, 8.514, 0.0], [0.0, 4.257, 0.0], [4.014, 5.676, 2.007], [2.007, 1.419, 2.007], [0.0, 5.676, 2.007], [-2.007, 1.419, 2.007], [0.0, 0.0, 2.007], [-2.007, 7.095, 2.007], [-4.014, 5.676, 2.007], [2.007, 7.095, 2.007], [-2.007, 2.838, 4.014], [4.014, 4.257, 4.014], [2.007, 8.514, 4.014], [0.0, 4.257, 4.014], [2.007, 2.838, 4.014], [0.0, 9.934, 4.014], [-2.007, 8.514, 4.014], [-4.014, 4.257, 4.014], [0.0, 5.676, 6.021], [-2.007, 1.419, 6.021], [-4.014, 5.676, 6.021], [2.007, 7.095, 6.021], [4.014, 5.676, 6.021], [2.007, 1.419, 6.021], [0.0, 0.0, 6.021], [-2.007, 7.095, 6.021], [-0.078, 4.16, 7.952], [4.03, 4.21, 7.964], [0.065, 9.977, 8.046], [-1.933, 8.587, 7.945], [2.003, 2.876, 7.976], [-4.032, 4.305, 8.157], [-2.096, 2.811, 8.039], [1.993, 8.47, 8.118], [-0.16, 5.472, 9.98], [3.949, 5.531, 9.997], [0.054, 11.488, 9.988], [-3.866, 5.991, 10.02], [-1.805, 7.331, 9.985], [5.924, 6.999, 9.991], [1.881, 6.822, 9.996], [-5.973, 7.248, 10.015], [-0.404, 4.16, 12.264], [3.899, 4.689, 12.371], [-1.4, 8.347, 12.326], [2.102, 2.255, 12.385], [1.233, 6.804, 12.409], [0.202, 10.996, 12.424], [5.703, 7.295, 12.414], [-3.34, 6.045, 12.52], [3.043, 9.003, 12.492], [-2.767, 3.853, 13.872], [-5.524, 5.617, 13.895], [1.673, 4.464, 13.886], [6.099, 4.996, 13.898], [-0.111, 1.907, 13.928], [-3.695, 8.205, 13.925], [-1.009, 6.222, 13.914], [0.747, 8.901, 13.94], [3.49, 6.889, 13.966], [2.097, 2.206, 15.379], [5.696, 7.236, 15.388], [2.997, 9.143, 15.372], [-1.474, 8.508, 15.383], [1.229, 6.605, 15.393], [-0.569, 4.096, 15.388], [-3.244, 5.974, 15.397], [0.304, 11.047, 15.41], [3.895, 4.716, 15.419], [-2.8, 3.772, 16.978], [-5.48, 5.671, 16.983], [6.121, 5.036, 16.992], [1.66, 4.406, 16.986], [-3.699, 8.195, 16.99], [0.766, 8.819, 16.997], [-0.123, 1.888, 17.003], [-1.013, 6.299, 16.988], [3.45, 6.934, 16.998], [3.001, 9.142, 18.491], [-3.249, 5.982, 18.5], [-1.459, 8.501, 18.497], [5.674, 7.251, 18.508], [-0.564, 4.096, 18.498], [1.216, 6.621, 18.504], [0.319, 11.032, 18.511], [2.108, 2.196, 18.501], [3.889, 4.726, 18.508], [3.442, 6.93, 20.132], [-2.8, 3.775, 20.127], [-1.017, 6.3, 20.121], [6.123, 5.042, 20.138], [-0.127, 1.883, 20.14], [1.662, 4.403, 20.128], [0.766, 8.829, 20.132], [-5.472, 5.67, 20.126], [-3.694, 8.199, 20.129]]}}, {"contact_face": "(100)", "contact_strains_percent": [4.0, -1.9], "area_angstrom2": 91.1, "formula": "Al60As62Mo72", "electron_barrier_eV": 1.0, "hole_barrier_eV": 0.99, "interface_energy_J_per_m2": 1.41, "k_mesh": [4, 2, 1], "largest_force_eV_per_angstrom": 0.157, "relaxation_settled": true, "thickest_mixed_layer_angstrom": 0.0, "contact_atoms": 72, "contact_atoms_over_3.6_angstrom_from_the_semiconductors": 36, "structure_from_the_learned_potential": {"lattice_angstrom": [[4.014, 5.676, 0.0], [-12.041, 5.676, 0.0], [-3.602, 1.003, 42.631]], "species": ["Mo", "Mo", "Mo", "Mo", "Mo", "Mo", "Mo", "Mo", "Mo", "Mo", "Mo", "Mo", "Mo", "Mo", "Mo", "Mo", "Mo", "Mo", "Mo", "Mo", "Mo", "Mo", "Mo", "Mo", "Mo", "Mo", "Mo", "As", "As", "As", "As", "As", "Al", "Al", "Al", "Al", "Al", "Al", "Al", "As", "As", "Al", "As", "As", "As", "As", "As", "As", "Al", "Al", "Al", "Al", "Al", "Al", "Al", "Al", "As", "As", "As", "As", "Al", "As", "Al", "As", "Al", "As", "Al", "As", "Al", "As", "Al", "As", "Al", "As", "Al", "As", "Al", "As", "Al", "As", "Al", "As", "Al", "As", "Al", "As", "Al", "As", "Al", "As", "Al", "As", "Al", "As", "Al", "As", "Al", "As", "Al", "As", "Al", "As", "Al", "As", "Al", "As", "Al", "As", "Al", "As", "Al", "As", "Al", "As", "Al", "As", "As", "As", "As", "As", "Al", "Al", "Al", "Al", "Al", "Al", "As", "Al", "Al", "As", "As", "As", "Al", "As", "As", "Al", "As", "Al", "As", "Al", "As", "As", "Al", "Al", "As", "Al", "As", "Al", "As", "Mo", "Mo", "Mo", "Mo", "Mo", "Mo", "Mo", "Mo", "Mo", "Mo", "Mo", "Mo", "Mo", "Mo", "Mo", "Mo", "Mo", "Mo", "Mo", "Mo", "Mo", "Mo", "Mo", "Mo", "Mo", "Mo", "Mo", "Mo", "Mo", "Mo", "Mo", "Mo", "Mo", "Mo", "Mo", "Mo", "Mo", "Mo", "Mo", "Mo", "Mo", "Mo", "Mo", "Mo", "Mo"], "cartesian_positions_angstrom": [[-7.676, 9.873, -18.908], [0.798, 1.67, -18.919], [-4.537, 9.233, -18.887], [1.241, 4.833, -18.907], [-8.114, 6.699, -18.892], [-4.981, 6.067, -18.884], [-5.414, 2.932, -18.895], [-1.863, 5.449, -18.892], [-2.311, 2.308, -18.859], [-9.462, 8.586, -17.362], [-6.315, 7.974, -17.335], [-9.925, 5.438, -17.346], [-3.198, 7.354, -17.319], [3.003, 6.089, -17.304], [-6.768, 4.815, -17.279], [-0.526, 3.558, -17.28], [-0.074, 6.75, -17.294], [-3.626, 4.182, -17.27], [-7.663, 9.742, -15.821], [0.798, 1.647, -15.836], [1.321, 4.843, -15.819], [-8.168, 6.76, -15.793], [-1.878, 5.529, -15.798], [-4.593, 9.173, -15.772], [-5.004, 6.172, -15.768], [-5.461, 2.928, -15.774], [-2.269, 2.304, -15.587], [-9.94, 5.455, -14.583], [-9.607, 8.631, -14.397], [-0.046, 6.648, -14.445], [-6.38, 7.836, -14.31], [-3.142, 7.319, -14.279], [-6.784, 4.858, -14.323], [-3.694, 4.343, -14.295], [-0.5, 3.72, -14.29], [3.198, 6.0, -14.187], [-2.058, 2.563, -12.198], [-2.157, 8.345, -12.052], [-6.06, 8.855, -12.049], [-7.892, 4.383, -12.054], [-8.074, 10.333, -12.004], [-9.919, 8.733, -11.871], [-4.054, 3.98, -11.912], [-0.091, 4.038, -11.886], [-5.969, 7.214, -10.144], [-2.057, 6.977, -10.035], [-2.069, 1.331, -10.041], [-9.933, 7.131, -10.019], [-4.069, 5.617, -10.07], [-7.919, 5.748, -10.021], [-0.05, 5.596, -10.006], [-7.989, 11.475, -9.905], [-2.057, 2.822, -8.054], [-2.025, 8.48, -8.044], [-5.978, 8.521, -8.037], [-9.999, 8.539, -8.005], [-7.995, 4.278, -8.045], [-4.06, 4.249, -8.032], [-0.019, 4.206, -8.003], [-7.983, 9.941, -8.005], [-8.028, 5.676, -6.021], [-6.021, 7.095, -6.021], [-4.014, 5.676, -6.021], [-2.007, 7.095, -6.021], [-12.041, 5.676, -6.021], [-10.034, 7.095, -6.021], [0.0, 5.676, -6.021], [-2.007, 1.419, -6.021], [-6.021, 8.514, -4.014], [-8.028, 4.257, -4.014], [-6.021, 2.838, -4.014], [-4.014, 4.257, -4.014], [-10.034, 8.514, -4.014], [-8.028, 9.934, -4.014], [-2.007, 2.838, -4.014], [0.0, 4.257, -4.014], [-8.028, 5.676, -2.007], [-6.021, 7.095, -2.007], [-4.014, 5.676, -2.007], [-2.007, 7.095, -2.007], [0.0, 0.0, -2.007], [-10.034, 7.095, -2.007], [0.0, 5.676, -2.007], [-2.007, 1.419, -2.007], [-6.021, 8.514, 0.0], [-8.028, 4.257, 0.0], [-6.021, 2.838, 0.0], [-4.014, 4.257, 0.0], [-10.034, 8.514, 0.0], [-8.028, 9.934, 0.0], [-2.007, 2.838, 0.0], [0.0, 4.257, 0.0], [-8.028, 5.676, 2.007], [-6.021, 7.095, 2.007], [-4.014, 5.676, 2.007], [-2.007, 7.095, 2.007], [-12.041, 5.676, 2.007], [-10.034, 7.095, 2.007], [0.0, 5.676, 2.007], [-2.007, 1.419, 2.007], [-6.021, 8.514, 4.014], [-8.028, 4.257, 4.014], [-6.021, 2.838, 4.014], [-4.014, 4.257, 4.014], [2.007, 2.838, 4.014], [-8.028, 9.934, 4.014], [-2.007, 2.838, 4.014], [0.0, 4.257, 4.014], [-8.028, 5.676, 6.021], [-6.021, 7.095, 6.021], [-4.014, 5.676, 6.021], [-2.007, 7.095, 6.021], [-12.041, 5.676, 6.021], [-10.034, 7.095, 6.021], [0.0, 5.676, 6.021], [-2.007, 1.419, 6.021], [-3.985, 4.249, 7.997], [-8.041, 4.21, 8.023], [-8.053, 9.95, 8.037], [0.003, 4.285, 8.058], [-6.061, 8.514, 8.008], [-10.049, 8.523, 8.026], [-1.98, 8.507, 8.045], [-1.987, 2.834, 8.041], [-3.986, 5.711, 9.96], [-8.12, 5.624, 10.021], [-6.078, 6.983, 9.916], [-8.05, 11.358, 10.058], [0.048, 5.708, 10.084], [-10.065, 7.072, 10.024], [-1.968, 7.132, 10.109], [-1.986, 1.476, 10.124], [-5.965, 3.149, 11.927], [-7.958, 9.841, 11.972], [-4.019, 4.581, 12.055], [-6.017, 8.303, 11.93], [-8.166, 4.214, 12.038], [-2.107, 3.115, 11.988], [0.135, 4.255, 12.107], [-9.912, 8.41, 12.064], [-5.613, 6.972, 14.104], [-8.953, 7.3, 14.283], [-8.127, 10.401, 14.387], [0.851, 5.028, 14.416], [-2.588, 2.405, 14.39], [-5.054, 9.7, 14.433], [-5.974, 3.227, 14.519], [0.393, 2.014, 14.61], [-2.272, 5.752, 14.646], [-7.063, 5.286, 15.778], [-3.741, 7.604, 15.839], [-0.522, 7.103, 15.852], [-4.083, 4.418, 15.855], [-6.899, 8.331, 15.879], [2.564, 6.42, 15.978], [-1.035, 3.896, 15.976], [-10.287, 5.822, 15.977], [2.151, 3.319, 16.021], [-5.013, 9.607, 17.363], [-5.484, 6.417, 17.404], [-5.919, 3.304, 17.39], [-2.353, 5.814, 17.426], [-8.56, 7.076, 17.463], [-2.791, 2.673, 17.452], [0.786, 5.201, 17.469], [-8.136, 10.224, 17.476], [0.348, 2.017, 17.491], [-3.674, 7.722, 18.986], [-7.245, 5.19, 18.982], [-0.574, 7.074, 18.998], [-4.137, 4.557, 18.999], [-6.784, 8.347, 19.021], [-1.011, 3.922, 19.054], [2.562, 6.44, 19.068], [-10.361, 5.817, 19.072], [2.126, 3.294, 19.081], [-2.35, 5.823, 20.566], [-2.8, 2.668, 20.57], [0.769, 5.188, 20.586], [-5.459, 6.453, 20.56], [-5.922, 3.296, 20.557], [-8.578, 7.077, 20.592], [-5.01, 9.602, 20.552], [0.334, 2.037, 20.604], [-8.13, 10.237, 20.596], [-3.681, 7.717, 22.178], [-4.139, 4.562, 22.184], [-0.57, 7.086, 22.18], [-6.793, 8.346, 22.19], [-7.246, 5.193, 22.186], [2.115, 3.294, 22.2], [-10.36, 5.819, 22.21], [-1.022, 3.93, 22.18], [2.559, 6.449, 22.184]]}, "structure_relaxed_in_r2scan": {"lattice_angstrom": [[4.014, 5.676, 0.0], [-12.041, 5.676, 0.0], [-3.583, 0.947, 42.586]], "species": ["Mo", "Mo", "Mo", "Mo", "Mo", "Mo", "Mo", "Mo", "Mo", "Mo", "Mo", "Mo", "Mo", "Mo", "Mo", "Mo", "Mo", "Mo", "Mo", "Mo", "Mo", "Mo", "Mo", "Mo", "Mo", "Mo", "Mo", "As", "As", "As", "As", "As", "Al", "Al", "Al", "Al", "Al", "Al", "Al", "As", "As", "Al", "As", "As", "As", "As", "As", "As", "Al", "Al", "Al", "Al", "Al", "Al", "Al", "Al", "As", "As", "As", "As", "Al", "As", "Al", "As", "Al", "As", "Al", "As", "Al", "As", "Al", "As", "Al", "As", "Al", "As", "Al", "As", "Al", "As", "Al", "As", "Al", "As", "Al", "As", "Al", "As", "Al", "As", "Al", "As", "Al", "As", "Al", "As", "Al", "As", "Al", "As", "Al", "As", "Al", "As", "Al", "As", "Al", "As", "Al", "As", "Al", "As", "Al", "As", "Al", "As", "As", "As", "As", "As", "Al", "Al", "Al", "Al", "Al", "Al", "As", "Al", "Al", "As", "As", "As", "Al", "As", "As", "Al", "As", "Al", "As", "Al", "As", "As", "Al", "Al", "As", "Al", "As", "Al", "As", "Mo", "Mo", "Mo", "Mo", "Mo", "Mo", "Mo", "Mo", "Mo", "Mo", "Mo", "Mo", "Mo", "Mo", "Mo", "Mo", "Mo", "Mo", "Mo", "Mo", "Mo", "Mo", "Mo", "Mo", "Mo", "Mo", "Mo", "Mo", "Mo", "Mo", "Mo", "Mo", "Mo", "Mo", "Mo", "Mo", "Mo", "Mo", "Mo", "Mo", "Mo", "Mo", "Mo", "Mo", "Mo"], "cartesian_positions_angstrom": [[-7.682, 9.908, -18.908], [0.792, 1.71, -18.922], [-4.546, 9.271, -18.899], [1.245, 4.865, -18.927], [-8.116, 6.749, -18.896], [-4.986, 6.12, -18.894], [-5.425, 2.972, -18.913], [-1.865, 5.494, -18.913], [-2.321, 2.338, -18.895], [-9.456, 8.628, -17.328], [-6.334, 8.015, -17.303], [-9.921, 5.465, -17.289], [-3.211, 7.391, -17.305], [3.008, 6.12, -17.312], [-6.77, 4.848, -17.275], [-0.542, 3.612, -17.293], [-0.079, 6.786, -17.264], [-3.639, 4.218, -17.268], [-7.652, 9.806, -15.802], [0.806, 1.667, -15.879], [1.275, 4.872, -15.88], [-8.171, 6.784, -15.822], [-1.878, 5.564, -15.857], [-4.59, 9.239, -15.814], [-4.991, 6.203, -15.796], [-5.471, 2.953, -15.824], [-2.303, 2.323, -15.684], [-9.907, 5.521, -14.442], [-9.655, 8.696, -14.408], [-0.015, 6.623, -14.297], [-6.375, 7.858, -14.324], [-3.079, 7.293, -14.243], [-6.805, 4.887, -14.297], [-3.67, 4.343, -14.3], [-0.552, 3.726, -14.307], [3.151, 6.093, -14.17], [-2.07, 2.563, -12.087], [-2.129, 8.289, -12.016], [-6.054, 8.878, -12.066], [-7.862, 4.345, -12.037], [-8.095, 10.343, -12.015], [-9.927, 8.721, -11.882], [-4.069, 3.981, -11.931], [-0.098, 4.023, -11.899], [-5.974, 7.226, -10.157], [-2.052, 6.959, -9.998], [-2.081, 1.311, -9.98], [-9.932, 7.12, -10.027], [-4.08, 5.618, -10.082], [-7.914, 5.738, -10.033], [-0.057, 5.568, -10.008], [-7.992, 11.468, -9.906], [-2.063, 2.829, -8.039], [-2.028, 8.482, -8.04], [-5.977, 8.52, -8.045], [-9.998, 8.53, -8.017], [-7.995, 4.283, -8.045], [-4.065, 4.257, -8.036], [-0.018, 4.197, -7.995], [-7.983, 9.938, -8.003], [-8.028, 5.676, -6.021], [-6.021, 7.095, -6.021], [-4.014, 5.676, -6.021], [-2.007, 7.095, -6.021], [-12.041, 5.676, -6.021], [-10.034, 7.095, -6.021], [0.0, 5.676, -6.021], [-2.007, 1.419, -6.021], [-6.021, 8.514, -4.014], [-8.028, 4.257, -4.014], [-6.021, 2.838, -4.014], [-4.014, 4.257, -4.014], [-10.034, 8.514, -4.014], [-8.028, 9.934, -4.014], [-2.007, 2.838, -4.014], [0.0, 4.257, -4.014], [-8.028, 5.676, -2.007], [-6.021, 7.095, -2.007], [-4.014, 5.676, -2.007], [-2.007, 7.095, -2.007], [0.0, 0.0, -2.007], [-10.034, 7.095, -2.007], [0.0, 5.676, -2.007], [-2.007, 1.419, -2.007], [-6.021, 8.514, 0.0], [-8.028, 4.257, 0.0], [-6.021, 2.838, 0.0], [-4.014, 4.257, 0.0], [-10.034, 8.514, 0.0], [-8.028, 9.934, 0.0], [-2.007, 2.838, 0.0], [0.0, 4.257, 0.0], [-8.028, 5.676, 2.007], [-6.021, 7.095, 2.007], [-4.014, 5.676, 2.007], [-2.007, 7.095, 2.007], [-12.041, 5.676, 2.007], [-10.034, 7.095, 2.007], [0.0, 5.676, 2.007], [-2.007, 1.419, 2.007], [-6.021, 8.514, 4.014], [-8.028, 4.257, 4.014], [-6.021, 2.838, 4.014], [-4.014, 4.257, 4.014], [2.007, 2.838, 4.014], [-8.028, 9.934, 4.014], [-2.007, 2.838, 4.014], [0.0, 4.257, 4.014], [-8.028, 5.676, 6.021], [-6.021, 7.095, 6.021], [-4.014, 5.676, 6.021], [-2.007, 7.095, 6.021], [-12.041, 5.676, 6.021], [-10.034, 7.095, 6.021], [0.0, 5.676, 6.021], [-2.007, 1.419, 6.021], [-3.986, 4.26, 8.001], [-8.04, 4.21, 8.016], [-8.051, 9.955, 8.033], [-0.002, 4.285, 8.057], [-6.062, 8.515, 8.014], [-10.048, 8.529, 8.021], [-1.978, 8.512, 8.049], [-1.996, 2.835, 8.046], [-3.982, 5.737, 9.955], [-8.116, 5.619, 10.015], [-6.081, 6.988, 9.926], [-8.047, 11.362, 10.053], [0.036, 5.701, 10.083], [-10.059, 7.072, 9.999], [-1.963, 7.148, 10.115], [-1.993, 1.469, 10.122], [-5.962, 3.154, 11.946], [-7.96, 9.865, 11.971], [-4.008, 4.581, 12.031], [-6.028, 8.319, 11.938], [-8.164, 4.223, 12.042], [-2.118, 3.099, 11.985], [0.125, 4.241, 12.11], [-9.907, 8.422, 12.021], [-5.57, 6.978, 14.116], [-9.032, 7.279, 14.198], [-8.119, 10.401, 14.381], [0.848, 5.02, 14.402], [-2.594, 2.392, 14.357], [-5.054, 9.701, 14.414], [-5.981, 3.265, 14.513], [0.384, 2.021, 14.558], [-2.249, 5.784, 14.574], [-7.102, 5.218, 15.884], [-3.699, 7.611, 15.87], [-0.521, 7.108, 15.875], [-4.053, 4.469, 15.814], [-6.871, 8.314, 15.89], [2.566, 6.431, 15.973], [-1.045, 3.902, 15.974], [-10.296, 5.831, 15.988], [2.155, 3.303, 16.018], [-4.988, 9.605, 17.357], [-5.452, 6.412, 17.398], [-5.885, 3.286, 17.356], [-2.331, 5.804, 17.382], [-8.532, 7.065, 17.43], [-2.779, 2.657, 17.415], [0.8, 5.169, 17.433], [-8.113, 10.212, 17.436], [0.364, 2.002, 17.457], [-3.66, 7.704, 18.986], [-7.23, 5.173, 19.002], [-0.54, 7.058, 18.996], [-4.116, 4.543, 18.994], [-6.784, 8.328, 19.017], [-0.991, 3.908, 19.032], [2.588, 6.429, 19.054], [-10.343, 5.801, 19.054], [2.135, 3.281, 19.059], [-2.337, 5.809, 20.509], [-2.78, 2.651, 20.52], [0.788, 5.182, 20.546], [-5.45, 6.435, 20.52], [-5.902, 3.278, 20.512], [-8.565, 7.066, 20.55], [-4.999, 9.584, 20.521], [0.346, 2.024, 20.566], [-8.122, 10.226, 20.555], [-3.669, 7.699, 22.16], [-4.124, 4.544, 22.147], [-0.554, 7.069, 22.155], [-6.788, 8.331, 22.172], [-7.242, 5.18, 22.162], [2.124, 3.283, 22.182], [-10.355, 5.811, 22.184], [-1.007, 3.915, 22.163], [2.575, 6.438, 22.181]]}}, {"contact_face": "(110)", "contact_strains_percent": [3.5, -3.5], "area_angstrom2": 91.1, "formula": "Al60As62Mo78", "electron_barrier_eV": 0.64, "hole_barrier_eV": 1.36, "interface_energy_J_per_m2": 1.58, "k_mesh": [4, 2, 1], "largest_force_eV_per_angstrom": 0.024, "relaxation_settled": true, "thickest_mixed_layer_angstrom": 0.0, "contact_atoms": 78, "contact_atoms_over_3.6_angstrom_from_the_semiconductors": 52, "structure_from_the_learned_potential": {"lattice_angstrom": [[4.014, 5.676, 0.0], [-12.041, 5.676, 0.0], [-4.948, 1.723, 43.798]], "species": ["Mo", "Mo", "Mo", "Mo", "Mo", "Mo", "Mo", "Mo", "Mo", "Mo", "Mo", "Mo", "Mo", "Mo", "Mo", "Mo", "Mo", "Mo", "Mo", "Mo", "Mo", "Mo", "Mo", "Mo", "Mo", "Mo", "As", "As", "As", "Al", "As", "Al", "Al", "As", "Al", "Al", "Al", "Al", "As", "Al", "As", "As", "As", "As", "As", "As", "As", "Al", "Al", "Al", "Al", "Al", "Al", "Al", "Al", "As", "As", "As", "As", "Al", "As", "Al", "As", "Al", "As", "Al", "As", "Al", "As", "Al", "As", "Al", "As", "Al", "As", "Al", "As", "Al", "As", "Al", "As", "Al", "As", "Al", "As", "Al", "As", "Al", "As", "Al", "As", "Al", "As", "Al", "As", "Al", "As", "Al", "As", "Al", "As", "Al", "As", "Al", "As", "Al", "As", "Al", "As", "Al", "As", "Al", "As", "Al", "As", "As", "As", "As", "As", "Al", "Al", "Al", "Al", "Al", "Al", "Al", "Al", "As", "As", "As", "As", "As", "As", "As", "Al", "Al", "Al", "As", "Al", "Al", "Al", "Al", "As", "Al", "As", "As", "As", "As", "Mo", "Mo", "Mo", "Mo", "Mo", "Mo", "Mo", "Mo", "Mo", "Mo", "Mo", "Mo", "Mo", "Mo", "Mo", "Mo", "Mo", "Mo", "Mo", "Mo", "Mo", "Mo", "Mo", "Mo", "Mo", "Mo", "Mo", "Mo", "Mo", "Mo", "Mo", "Mo", "Mo", "Mo", "Mo", "Mo", "Mo", "Mo", "Mo", "Mo", "Mo", "Mo", "Mo", "Mo", "Mo", "Mo", "Mo", "Mo", "Mo", "Mo", "Mo", "Mo"], "cartesian_positions_angstrom": [[-8.479, 5.702, -18.632], [-5.661, 6.196, -18.597], [-3.453, 4.021, -18.578], [-0.698, 4.464, -18.56], [-6.265, 3.522, -18.576], [-5.085, 8.757, -18.559], [-2.841, 6.652, -18.557], [-7.217, 10.984, -18.522], [-0.066, 7.079, -18.532], [1.418, 2.228, -18.499], [-1.308, 1.839, -18.504], [2.111, 4.888, -18.489], [-7.847, 8.353, -18.49], [-7.379, 4.576, -16.535], [-4.541, 5.138, -16.524], [0.983, 5.996, -16.371], [-6.851, 7.145, -16.358], [0.399, 3.42, -16.329], [-9.497, 6.752, -16.328], [-8.912, 9.456, -16.314], [-1.767, 5.583, -16.299], [-2.377, 2.988, -16.279], [-1.136, 8.214, -16.278], [-6.14, 9.839, -16.264], [-3.971, 7.672, -16.18], [-0.293, 0.801, -16.16], [-5.898, 4.466, -14.539], [-10.516, 7.906, -14.379], [-5.761, 8.083, -14.354], [-8.52, 5.216, -14.3], [-2.069, 1.397, -14.242], [-3.255, 4.559, -14.272], [-0.193, 5.101, -14.223], [-2.303, 7.105, -14.201], [-7.412, 10.788, -14.202], [-2.035, 8.614, -12.172], [1.925, 2.945, -12.028], [-1.968, 2.603, -12.006], [-8.028, 9.927, -11.999], [-5.981, 8.587, -11.94], [-8.072, 4.395, -11.982], [-0.127, 4.248, -11.953], [-3.875, 4.088, -11.954], [-2.031, 7.178, -10.107], [-10.051, 7.132, -10.071], [-5.96, 7.059, -10.051], [-2.002, 1.301, -9.977], [-3.935, 5.66, -10.044], [-0.084, 5.711, -9.989], [-8.023, 5.758, -9.988], [-7.998, 11.327, -9.983], [-5.985, 8.498, -8.027], [-2.012, 8.521, -8.035], [-2.016, 2.823, -8.02], [-10.046, 8.528, -8.022], [-4.007, 4.251, -8.037], [-8.024, 4.276, -8.035], [-0.025, 4.252, -8.027], [-8.002, 9.896, -8.014], [-8.028, 5.676, -6.021], [-6.021, 7.095, -6.021], [-4.014, 5.676, -6.021], [-2.007, 7.095, -6.021], [-12.041, 5.676, -6.021], [-10.034, 7.095, -6.021], [0.0, 5.676, -6.021], [-2.007, 1.419, -6.021], [-6.021, 8.514, -4.014], [-8.028, 4.257, -4.014], [-6.021, 2.838, -4.014], [-4.014, 4.257, -4.014], [-10.034, 8.514, -4.014], [-8.028, 9.934, -4.014], [-2.007, 2.838, -4.014], [0.0, 4.257, -4.014], [-8.028, 5.676, -2.007], [-6.021, 7.095, -2.007], [-4.014, 5.676, -2.007], [-2.007, 7.095, -2.007], [0.0, 0.0, -2.007], [-10.034, 7.095, -2.007], [0.0, 5.676, -2.007], [-2.007, 1.419, -2.007], [-6.021, 8.514, 0.0], [-8.028, 4.257, 0.0], [-6.021, 2.838, 0.0], [-4.014, 4.257, 0.0], [-10.034, 8.514, 0.0], [-8.028, 9.934, 0.0], [-2.007, 2.838, 0.0], [0.0, 4.257, 0.0], [-8.028, 5.676, 2.007], [-6.021, 7.095, 2.007], [-4.014, 5.676, 2.007], [-2.007, 7.095, 2.007], [-12.041, 5.676, 2.007], [-10.034, 7.095, 2.007], [0.0, 5.676, 2.007], [-2.007, 1.419, 2.007], [-6.021, 8.514, 4.014], [-8.028, 4.257, 4.014], [-6.021, 2.838, 4.014], [-4.014, 4.257, 4.014], [2.007, 2.838, 4.014], [-8.028, 9.934, 4.014], [-2.007, 2.838, 4.014], [0.0, 4.257, 4.014], [-8.028, 5.676, 6.021], [-6.021, 7.095, 6.021], [-4.014, 5.676, 6.021], [-2.007, 7.095, 6.021], [-12.041, 5.676, 6.021], [-10.034, 7.095, 6.021], [0.0, 5.676, 6.021], [-2.007, 1.419, 6.021], [-4.006, 4.245, 8.013], [-8.015, 4.241, 8.02], [-8.077, 9.932, 8.025], [0.014, 4.25, 8.049], [-6.046, 8.557, 7.988], [-1.99, 8.504, 8.018], [-1.997, 2.833, 8.045], [-10.054, 8.478, 8.048], [-4.037, 5.756, 9.923], [-8.009, 5.692, 9.985], [-8.111, 11.337, 10.031], [0.059, 5.645, 10.07], [-6.033, 7.13, 9.983], [-1.957, 7.038, 10.013], [-10.082, 6.984, 10.05], [-2.022, 1.484, 10.143], [-8.12, 9.761, 11.885], [-4.119, 4.416, 11.931], [-7.97, 4.22, 11.931], [-6.014, 8.561, 11.952], [-1.974, 8.486, 11.957], [-2.077, 3.078, 12.051], [0.089, 4.243, 12.113], [-10.056, 8.257, 12.123], [-8.605, 10.242, 14.21], [0.768, 5.365, 14.219], [-4.272, 5.298, 14.223], [-1.985, 7.498, 14.24], [-7.5, 4.709, 14.277], [-9.012, 7.13, 14.273], [-5.959, 7.772, 14.283], [0.292, 1.293, 14.296], [-2.621, 2.601, 14.41], [-0.174, 6.985, 16.099], [-7.744, 8.43, 16.145], [-5.72, 6.14, 16.237], [-6.244, 3.526, 16.238], [1.495, 2.304, 16.312], [-2.971, 6.509, 16.324], [-4.969, 8.865, 16.328], [-7.153, 10.999, 16.333], [-1.296, 1.756, 16.342], [-3.495, 3.954, 16.362], [-0.757, 4.386, 16.377], [-8.483, 5.741, 16.404], [2.041, 4.846, 16.412], [-1.79, 5.502, 18.487], [-1.2, 8.097, 18.487], [-6.714, 7.272, 18.498], [-3.956, 7.676, 18.503], [0.343, 3.332, 18.53], [-9.489, 6.86, 18.528], [-8.864, 9.452, 18.533], [0.964, 5.951, 18.536], [-2.454, 2.839, 18.525], [-0.208, 0.702, 18.538], [-6.098, 9.857, 18.542], [-7.325, 4.643, 18.548], [-4.603, 5.055, 18.552], [2.059, 4.851, 20.752], [-1.348, 1.783, 20.778], [-0.121, 7.02, 20.774], [-0.739, 4.401, 20.758], [-3.507, 3.971, 20.757], [-6.274, 3.528, 20.769], [-5.029, 8.782, 20.761], [-2.879, 6.595, 20.774], [-5.641, 6.171, 20.769], [-8.409, 5.734, 20.768], [-7.181, 10.974, 20.759], [-7.808, 8.348, 20.771], [1.446, 2.237, 20.775], [0.942, 5.912, 23.014], [-2.43, 2.881, 23.007], [-1.181, 8.122, 23.028], [-1.82, 5.493, 23.026], [-4.571, 5.077, 23.021], [-7.338, 4.634, 23.005], [-6.099, 9.881, 22.995], [-3.941, 7.7, 23.023], [-6.719, 7.271, 23.015], [-9.51, 6.818, 22.998], [-0.27, 0.689, 22.99], [-8.897, 9.439, 22.995], [0.344, 3.318, 22.993]]}, "structure_relaxed_in_r2scan": {"lattice_angstrom": [[4.014, 5.676, 0.0], [-12.041, 5.676, 0.0], [-4.844, 1.781, 43.827]], "species": ["Mo", "Mo", "Mo", "Mo", "Mo", "Mo", "Mo", "Mo", "Mo", "Mo", "Mo", "Mo", "Mo", "Mo", "Mo", "Mo", "Mo", "Mo", "Mo", "Mo", "Mo", "Mo", "Mo", "Mo", "Mo", "Mo", "As", "As", "As", "Al", "As", "Al", "Al", "As", "Al", "Al", "Al", "Al", "As", "Al", "As", "As", "As", "As", "As", "As", "As", "Al", "Al", "Al", "Al", "Al", "Al", "Al", "Al", "As", "As", "As", "As", "Al", "As", "Al", "As", "Al", "As", "Al", "As", "Al", "As", "Al", "As", "Al", "As", "Al", "As", "Al", "As", "Al", "As", "Al", "As", "Al", "As", "Al", "As", "Al", "As", "Al", "As", "Al", "As", "Al", "As", "Al", "As", "Al", "As", "Al", "As", "Al", "As", "Al", "As", "Al", "As", "Al", "As", "Al", "As", "Al", "As", "Al", "As", "Al", "As", "As", "As", "As", "As", "Al", "Al", "Al", "Al", "Al", "Al", "Al", "Al", "As", "As", "As", "As", "As", "As", "As", "Al", "Al", "Al", "As", "Al", "Al", "Al", "Al", "As", "Al", "As", "As", "As", "As", "Mo", "Mo", "Mo", "Mo", "Mo", "Mo", "Mo", "Mo", "Mo", "Mo", "Mo", "Mo", "Mo", "Mo", "Mo", "Mo", "Mo", "Mo", "Mo", "Mo", "Mo", "Mo", "Mo", "Mo", "Mo", "Mo", "Mo", "Mo", "Mo", "Mo", "Mo", "Mo", "Mo", "Mo", "Mo", "Mo", "Mo", "Mo", "Mo", "Mo", "Mo", "Mo", "Mo", "Mo", "Mo", "Mo", "Mo", "Mo", "Mo", "Mo", "Mo", "Mo"], "cartesian_positions_angstrom": [[-8.565, 5.667, -18.639], [-5.744, 6.153, -18.608], [-3.545, 3.99, -18.604], [-0.788, 4.411, -18.587], [-6.345, 3.499, -18.601], [-5.145, 8.73, -18.58], [-2.92, 6.604, -18.586], [-7.29, 10.936, -18.601], [-0.142, 7.049, -18.576], [1.347, 2.198, -18.567], [-1.404, 1.799, -18.574], [1.988, 4.838, -18.584], [-7.935, 8.287, -18.58], [-7.449, 4.58, -16.503], [-4.624, 5.123, -16.497], [0.915, 5.948, -16.403], [-6.92, 7.13, -16.409], [0.344, 3.328, -16.352], [-9.634, 6.729, -16.31], [-8.967, 9.417, -16.413], [-1.824, 5.54, -16.337], [-2.452, 2.914, -16.319], [-1.219, 8.171, -16.365], [-6.25, 9.774, -16.317], [-4.052, 7.651, -16.246], [-0.4, 0.69, -16.376], [-5.979, 4.385, -14.509], [-10.146, 8.285, -14.405], [-5.798, 8.071, -14.377], [-8.664, 5.247, -14.289], [-1.922, 1.344, -14.291], [-3.332, 4.531, -14.282], [-0.216, 4.921, -14.243], [-2.402, 7.057, -14.247], [-7.734, 10.684, -14.273], [-2.051, 8.628, -12.256], [2.003, 3.018, -11.984], [-1.931, 2.548, -12.027], [-7.975, 9.998, -11.937], [-5.987, 8.585, -11.954], [-8.093, 4.399, -11.988], [-0.111, 4.216, -11.925], [-3.856, 4.029, -11.951], [-2.037, 7.186, -10.138], [-10.016, 7.164, -10.045], [-5.956, 7.043, -10.059], [-2.001, 1.295, -9.954], [-3.924, 5.638, -10.07], [-0.093, 5.71, -9.994], [-8.025, 5.742, -9.987], [-7.964, 11.376, -9.943], [-5.974, 8.487, -8.045], [-2.009, 8.509, -8.06], [-2.019, 2.829, -8.027], [-10.032, 8.549, -8.018], [-4.01, 4.258, -8.036], [-8.016, 4.271, -8.023], [-0.024, 4.259, -8.017], [-7.979, 9.906, -8.0], [-8.028, 5.676, -6.021], [-6.021, 7.095, -6.021], [-4.014, 5.676, -6.021], [-2.007, 7.095, -6.021], [-12.041, 5.676, -6.021], [-10.034, 7.095, -6.021], [0.0, 5.676, -6.021], [-2.007, 1.419, -6.021], [-6.021, 8.514, -4.014], [-8.028, 4.257, -4.014], [-6.021, 2.838, -4.014], [-4.014, 4.257, -4.014], [-10.034, 8.514, -4.014], [-8.028, 9.934, -4.014], [-2.007, 2.838, -4.014], [0.0, 4.257, -4.014], [-8.028, 5.676, -2.007], [-6.021, 7.095, -2.007], [-4.014, 5.676, -2.007], [-2.007, 7.095, -2.007], [0.0, 0.0, -2.007], [-10.034, 7.095, -2.007], [0.0, 5.676, -2.007], [-2.007, 1.419, -2.007], [-6.021, 8.514, 0.0], [-8.028, 4.257, 0.0], [-6.021, 2.838, 0.0], [-4.014, 4.257, 0.0], [-10.034, 8.514, 0.0], [-8.028, 9.934, 0.0], [-2.007, 2.838, 0.0], [0.0, 4.257, 0.0], [-8.028, 5.676, 2.007], [-6.021, 7.095, 2.007], [-4.014, 5.676, 2.007], [-2.007, 7.095, 2.007], [-12.041, 5.676, 2.007], [-10.034, 7.095, 2.007], [0.0, 5.676, 2.007], [-2.007, 1.419, 2.007], [-6.021, 8.514, 4.014], [-8.028, 4.257, 4.014], [-6.021, 2.838, 4.014], [-4.014, 4.257, 4.014], [2.007, 2.838, 4.014], [-8.028, 9.934, 4.014], [-2.007, 2.838, 4.014], [0.0, 4.257, 4.014], [-8.028, 5.676, 6.021], [-6.021, 7.095, 6.021], [-4.014, 5.676, 6.021], [-2.007, 7.095, 6.021], [-12.041, 5.676, 6.021], [-10.034, 7.095, 6.021], [0.0, 5.676, 6.021], [-2.007, 1.419, 6.021], [-4.005, 4.25, 8.008], [-8.021, 4.245, 8.015], [-8.079, 9.93, 8.018], [0.019, 4.258, 8.038], [-6.049, 8.55, 8.005], [-1.994, 8.508, 8.026], [-1.993, 2.839, 8.048], [-10.056, 8.472, 8.059], [-4.041, 5.75, 9.937], [-8.015, 5.678, 10.0], [-8.115, 11.317, 10.042], [0.066, 5.67, 10.049], [-6.043, 7.122, 9.987], [-1.962, 7.044, 10.005], [-10.09, 6.975, 10.045], [-2.008, 1.496, 10.127], [-8.142, 9.729, 11.889], [-4.122, 4.421, 11.946], [-7.979, 4.193, 11.932], [-6.023, 8.541, 11.982], [-1.962, 8.472, 11.979], [-2.061, 3.101, 12.041], [0.104, 4.278, 12.073], [-10.105, 8.237, 12.138], [-8.569, 10.246, 14.217], [0.748, 5.355, 14.214], [-4.246, 5.286, 14.246], [-1.951, 7.512, 14.275], [-7.593, 4.599, 14.292], [-9.001, 7.105, 14.281], [-5.941, 7.764, 14.32], [0.275, 1.348, 14.276], [-2.581, 2.642, 14.402], [-0.153, 7.008, 16.156], [-7.749, 8.452, 16.216], [-5.68, 6.157, 16.279], [-6.253, 3.533, 16.264], [1.521, 2.312, 16.332], [-2.942, 6.52, 16.371], [-4.96, 8.876, 16.36], [-7.15, 11.023, 16.342], [-1.266, 1.793, 16.353], [-3.453, 3.955, 16.377], [-0.715, 4.418, 16.369], [-8.451, 5.767, 16.413], [2.053, 4.861, 16.409], [-1.774, 5.514, 18.505], [-1.172, 8.125, 18.496], [-6.706, 7.28, 18.513], [-3.941, 7.698, 18.529], [0.354, 3.34, 18.545], [-9.485, 6.869, 18.551], [-8.857, 9.465, 18.553], [0.998, 5.97, 18.55], [-2.424, 2.865, 18.551], [-0.208, 0.715, 18.557], [-6.095, 9.884, 18.56], [-7.316, 4.66, 18.566], [-4.588, 5.068, 18.57], [2.078, 4.865, 20.77], [-1.329, 1.801, 20.787], [-0.102, 7.035, 20.767], [-0.711, 4.422, 20.773], [-3.488, 3.994, 20.765], [-6.261, 3.552, 20.78], [-5.016, 8.802, 20.765], [-2.86, 6.61, 20.771], [-5.628, 6.188, 20.769], [-8.398, 5.75, 20.777], [-7.165, 10.99, 20.768], [-7.795, 8.361, 20.785], [1.463, 2.253, 20.78], [0.977, 5.937, 23.008], [-2.415, 2.887, 23.001], [-1.158, 8.14, 23.003], [-1.797, 5.511, 23.008], [-4.558, 5.091, 23.008], [-7.318, 4.663, 22.996], [-6.084, 9.899, 23.002], [-3.931, 7.711, 23.019], [-6.703, 7.283, 23.014], [-9.499, 6.833, 23.011], [-0.247, 0.711, 22.999], [-8.872, 9.457, 23.004], [0.368, 3.337, 22.995]]}}], "notes_on_the_results": {"notes": ["the search could add or remove atoms at the chemical potentials given, as if from a reservoir, and the interface energy includes what that gained; had the two crystals been their only source, with pure elements left over, the same cells would give 1.51 J/m², or less if those elements reacted in turn"]}, "run_times": ["structure search with the learned potential PET-MAD, 5 runs (95 to 200 atoms): 429 to 999 s each on 16 vCPUs (AMD EPYC, Intel Xeon).", "r²SCAN relaxation in our DFT code, 3 runs (186 to 200 atoms): 369 to 1,016 s each on 16 vCPUs (AMD EPYC).", "r²SCAN single point in our DFT code (186 atoms): 612 s on 60 vCPUs (AMD EPYC).", "r²SCAN single point in our DFT code, 2 runs (194 to 200 atoms): 101 to 158 s each on 60 vCPUs (AMD EPYC, Intel Xeon)."]}